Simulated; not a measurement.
{"formula": "Sr2PdAgAl4", "space_group": "Amm2", "property": "electric field gradients and quadrupole couplings", "method": {"name": "r²SCAN", "program": "our DFT code", "known_error": "In our tests on 74 crystals, 83 quadrupole couplings of various elements lay typically 10% from the measured ones, and within 25% four times in five, though small ones can be far off."}, "notes": ["The gradients are for atoms at rest. Vzz is the tensor's principal value of largest size. A coupling is the size of eQVzz/h, for the isotope's tabulated quadrupole moment Q (Stone, IAEA, INDC(NDS)-0833, 2021). A site's number counts its element's sites in the structure's order.", "The gradient at Pd is what is left of large parts that cancel. In our repeats of gradients over 0.3 × 10²¹ V/m² that passed our other checks, our DFT code's and VASP's sizes differed by over a quarter at 3 of 36 sites of Pd and 12 of 55 of Pt."], "caution": "Some of these results are doubtful; see the notes after them.", "structure": {"cell": {"a": 7.453, "b": 4.291, "c": 11.562}, "sites": [["Sr", "2a", 0, 0, 0], ["Sr", "2b", 0.5, 0, 0.0957], ["Pd", "2a", 0, 0, 0.2695], ["Ag", "2b", 0.5, 0, 0.8213], ["Al", "4c", 0.1817, 0, 0.7252], ["Al", "4c", 0.3044, 0, 0.3692]], "relaxed_in": "r²SCAN", "starting_structure": "a calculated one from the Open Quantum Materials Database"}, "values": {"sites": {"Sr1": {"Vzz_1e21_V_per_m2": -6.58, "asymmetry": 0.92, "isotope": "87Sr", "quadrupole_coupling_size_MHz": 48.5, "highest_NQR_line_MHz": 7.5}, "Sr2": {"Vzz_1e21_V_per_m2": 5.41, "asymmetry": 0.87, "isotope": "87Sr", "quadrupole_coupling_size_MHz": 39.9, "highest_NQR_line_MHz": 6.22}, "Pd": {"Vzz_1e21_V_per_m2": 6.55, "asymmetry": 0.64, "isotope": "105Pd", "quadrupole_coupling_size_MHz": 105, "highest_NQR_line_MHz": 29.4}, "Ag": {"Vzz_1e21_V_per_m2": 6.86, "asymmetry": 0.31}, "Al1": {"Vzz_1e21_V_per_m2": 2.68, "asymmetry": 0.16, "Vzz_axis": "along c", "isotope": "27Al", "quadrupole_coupling_size_MHz": 9.49, "highest_NQR_line_MHz": 2.83}, "Al2": {"Vzz_1e21_V_per_m2": 1.87, "asymmetry": 0.42, "Vzz_axis": "at 71° to its shortest bond (to Pd)", "isotope": "27Al", "quadrupole_coupling_size_MHz": 6.62, "highest_NQR_line_MHz": 1.92}}}, "ground_state": {"method": "r²SCAN", "program": "our DFT code", "energy_above_hull_meV_per_atom": 18, "magnetic_order": "none"}, "notes_on_the_results": {"notes": ["By Löwdin's projections, Al1's p orbital along the axis of Vzz holds 0.71 electrons, and the two across it 0.80 each on average; Al2's p orbital along the axis of Vzz holds 0.75 electrons, and the two across it 0.79 each on average. These counts move charge from anions to cations, so they compare only between sites with like neighbours, and to about 0.03 electron. In our tests an imbalance of under 0.2 electron followed the gradient poorly.", "At Sr1, Sr2, Pd and Ag, a coarser mesh of k-points may change the gradient by up to a quarter, or by 0.04 × 10²¹ V/m² where it is small.", "Where the asymmetry is near 1, Vzz's sign and axis say little."]}, "run_times": {"this_property": ["Our DFT code, r²SCAN single point with electric field gradients, 2 runs (8 atoms): 14 s (1,120 k-points) and 28 s (2,240 k-points) on 16 vCPUs (AMD EPYC).", "Our DFT code, r²SCAN single point (8 atoms, 540 k-points): 29 s on 4 vCPUs (AMD EPYC).", "Together these used 13 vCPU-minutes."]}}